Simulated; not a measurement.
{"formula": "EuRhSiN", "space_group": "P4/nmm", "property": "altermagnetism and spin splitting", "method": {"name": "r²SCAN", "program": "dft", "known_error": "Its classing of a given order agreed with a second analysis for all 137 antiferromagnets in our tests, so it is as sure as the calculated order and structure."}, "notes": ["The remaining notes are on the crystal's structure and ground state.", "r²SCAN puts Eu's filled 4f levels too high, which narrows the gap of a compound of divalent Eu or closes it, and its volume can be 5% too small. It also binds trivalent Eu too weakly, by about 0.6 eV for each Eu atom beyond its usual error, in our test against measurement.", "r²SCAN can choose the wrong magnetic order in a metal."], "values": {"is_altermagnet": false, "largest_spin_moment_within_a_sphere_μB": 6.48}, "structure": {"origin_choice": 2, "cell": {"a": 3.931, "c": 8.282}, "sites": [["Eu", "2c", 0.25, 0.25, 0.3488], ["Rh", "2a", 0.75, 0.25, 0], ["Si", "2c", 0.25, 0.25, 0.8451], ["N", "2c", 0.25, 0.25, 0.6383]], "relaxed_in": "r²SCAN", "starting_structure": "a guess, made by putting other elements into another crystal's structure, and relaxing or resizing it with learned potentials"}, "ground_state": {"method": "r²SCAN", "program": "dft", "energy_above_hull_meV_per_atom": 0, "magnetic_order": "antiferromagnetic"}, "notes_on_the_results": {"notes": ["In the calculated order, spins are parallel out to 5.56 Å, and opposed in all of the Eu–Eu pairs at 6.41 Å and in none at 6.70 Å. The real crystal's pattern can be another.", "It isn't an altermagnet, since a translation takes one spin's atoms to the other's, which makes the two spins' bands the same at every k-point. None of the orders that were searched is one."]}}